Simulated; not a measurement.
{"material": "amorphous La₃₂Nb₂₈Zr₂₈Bi₁₂ oxide", "nominal_atomic_percent": {"Bi": 4.11, "La": 10.96, "Nb": 9.59, "O": 65.75, "Zr": 9.59}, "how_its_cells_were_made": "The learned potential PET-MAD-S 1.6 cooled 6 melts of about 97 atoms (starting temperature 3900 to 4500 K) at 85 to 99 K/ps, with its pressure corrected to DFT's, to 45% of their starting temperature, and then to 300 K in a few ps. VASP, in r²SCAN+rVV10 without spin, then relaxed each glass's atoms and volume at 0 K. Springs kept the hot anions from pairing. So fast a quench leaves more disorder than a real glass has, and the composition may really crystallise or unmix.", "cells": 6, "density": {"method": "The volume that VASP's r²SCAN+rVV10 gave after the learned potential's quench.", "known_error": "It was 4% from the measured density (root mean square) in 45 oxide glasses and dense films.", "g_per_cm3": 5.97}, "thermal_conductivity": {"method": "Calculated by the harmonic theory of Allen and Feldman, in r²SCAN+rVV10 without spin, by our plane-wave PAW DFT code. That relaxed each cell's atoms again at its volume, to 0.003 eV/Å, and found its force constants by perturbation theory, at 500 eV and Γ. They were interpolated to 4×4×4 wavevectors, with the long-ranged forces of the Born charges. A mode's diffusivity sums its couplings to the others by the heat flux, and we gave that sum's delta function a Gaussian's standard deviation of 1 meV, which is four spacings of the lower half of the modes. The modes have Bose–Einstein statistics, and the structure is frozen at every temperature. Anharmonicity, the long free paths of sound waves, any electrons' heat and a film's interfaces are left out.", "known_error": "It usually reads low, and it failed its check on films. For about 55 bulk oxide glasses at room temperature, it gave a median 0.8 of the measured value, and 0.65 to 1.1 for eight in ten. About a quarter of those were measured as diffusivities, which we multiplied by our own heat capacities. For 19 oxide and nitride films the median was 0.8 too, but that range was 0.5 to 1.6, and it predicted the changes between one laboratory's films no better than assuming none. In–Zn and In–Ga–Zn oxides read 0.45 to 0.75, and no oxide of Hf or Zr could be checked. Other temperatures are nearly unchecked, and the cold values can be much lower still, as Si₃N₄'s was at 100 K.", "numerical_tests": "In tests on three to fourteen oxide cells each, other k-points, a higher cutoff or HSE06 moved the value at 300 K by under 2%. Twice the atoms moved Al₂O₃'s by 2%, and SiO₂'s by −1 ± 8%. VASP's force constants, with our own sum, agreed within 3% in two cells.", "cautions": ["Some of these results are doubtful; see the notes after them."], "at_300_k_w_per_m_k": 0.745, "its_standard_error_over_the_cells": 0.01, "by_cell_at_300_k_w_per_m_k": {"1": 0.718, "2": 0.713, "3": 0.772, "4": 0.762, "5": 0.792, "6": 0.713}, "thermal_diffusivity_at_300_k_mm2_per_s": 0.331, "by_temperature_w_per_m_k": {"100 K": 0.383, "150 K": 0.523, "200 K": 0.624, "250 K": 0.695, "300 K": 0.745, "400 K": 0.807, "500 K": 0.841, "600 K": 0.861}, "notes_on_the_results": {"cautions": ["In cells 2 and 5, some interpolated modes away from Γ are imaginary, and are left out."]}}, "minimum_thermal_conductivity": {"method": "Cahill and Pohl's formula, for comparison, with the speeds of sound from Voigt's averages of VASP's r²SCAN+rVV10 elastic constants. For those a learned potential proposed how the ions follow a strain.", "known_error": "For about 75 oxides and nitrides, the value at 300 K was a median 1.0 times the measured one, and 0.7 to 1.6 for eight in ten. Such cells' Young's moduli average about a fifth under the measured ones, so the speeds are probably a tenth low.", "longitudinal_and_transverse_speeds_km_per_s": [4.56, 2.38], "at_300_k_w_per_m_k": 0.8, "at_high_temperature_w_per_m_k": 0.87}, "thermodynamics": {"method": "Our harmonic sums over the same r²SCAN+rVV10 modes of our DFT code, at constant volume.", "known_error": "They weren't checked against measurements. They leave out anharmonicity, expansion, the glass transition and the configurational entropy.", "heat_capacity_j_per_g_k": {"100 K": 0.171, "150 K": 0.248, "200 K": 0.306, "250 K": 0.347, "300 K": 0.377, "400 K": 0.414, "500 K": 0.435, "600 K": 0.447}, "vibrational_entropy_at_300_k_j_per_k_and_mole_of_atoms": 22.2, "zero_point_energy_mev_per_atom": 62.0}, "vibrations": {"method": "Our sums over the same harmonic r²SCAN+rVV10 modes and Allen–Feldman diffusivities of our DFT code, with the cells pooled. A participation ratio is 1 where all atoms share a mode's energy equally.", "known_error": "They weren't checked against measurements. In four cells of various glasses, VASP's wavenumbers agreed within about 5 cm⁻¹ (root mean square). So small a cell describes the lowest band poorly, and overstates a localised mode's participation ratio.", "columns": ["per cent of the modes", "their mean diffusivity in mm²/s", "per cent of the conductivity at 300 K", "their mean participation ratio at Γ", "per cent of the infrared intensity at Γ, by the Born charges of every cell"], "by_wavenumber_per_cm": {"0 to 50": [2.8, 0.665, 7.2, 0.17, 0.3], "50 to 100": [9.4, 0.423, 15.0, 0.22, 1.4], "100 to 150": [10.4, 0.371, 14.4, 0.31, 3.6], "150 to 200": [9.3, 0.339, 11.5, 0.4, 5.7], "200 to 250": [9.3, 0.293, 9.5, 0.41, 7.5], "250 to 300": [8.5, 0.274, 7.8, 0.39, 10.0], "300 to 350": [8.2, 0.284, 7.3, 0.38, 13.8], "350 to 400": [7.4, 0.291, 6.4, 0.36, 11.3], "400 to 450": [6.7, 0.275, 5.0, 0.32, 9.9], "450 to 500": [5.8, 0.277, 4.1, 0.27, 7.1], "500 to 550": [5.4, 0.282, 3.5, 0.25, 7.6], "550 to 600": [4.5, 0.315, 3.0, 0.25, 7.8], "600 to 650": [3.3, 0.334, 2.1, 0.25, 5.4], "650 to 700": [2.6, 0.338, 1.5, 0.22, 3.5], "700 to 750": [2.3, 0.29, 1.0, 0.2, 2.1], "750 to 800": [2.0, 0.167, 0.5, 0.14, 1.5], "800 to 850": [1.7, 0.066, 0.1, 0.07, 1.1], "850 to 900": [0.5, 0.016, 0.0, 0.04, 0.3], "900 to 950": [0.1, 0.048, 0.0, 0.02, 0.1]}}, "dielectric_response": {"method": "Perturbation theory in r²SCAN+rVV10 by our DFT code, on a shifted 2×2×2 mesh, with the ions' part from the harmonic modes at Γ. One soft mode can dominate that part in a cell, so these are medians over every cell.", "known_error": "These weren't themselves checked against measurements. In 356 oxide cells both constants were a median 2% above those of a method in VASP, whose static constant erred by about 25% against measured oxides. That one was 1.6 to 1.8 times too high for five of nine films with much La or Zr, and only 0.4 to 0.6 of the four highest measured constants, those of Nb₂O₅, SrTa₂O₆, LaLuO₃ and a bismuth borate.", "electronic_dielectric_constant": 4.6, "static_dielectric_constant": 26.1, "mean_born_charges_e": {"Bi": 4.09, "La": 4.36, "Nb": 5.67, "O": -2.57, "Zr": 5.16}}, "run_times": ["r²SCAN+rVV10 relaxation, perturbation theory with a field and Allen–Feldman sums in our DFT code, 6 runs (96 to 99 atoms): 590 to 718 s each on 16 vCPUs (AMD EPYC)."]}